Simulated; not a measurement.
{"formula": "C8H2O3Cl2", "space_group": "C2/c", "property": "spin–orbit splittings at the band edges", "method": {"name": "r²SCAN with spin–orbit coupling", "program": "dft", "known_error": "In our tests on 11 semiconductors with no atom heavier than tellurium, r²SCAN's split-off energies were typically 5% under the measured ones (in Carrier and Wei, arXiv:cond-mat/0403409), while its gaps are usually too narrow, and its spin splittings have had only one test against measurement (Sakano et al., arXiv:1205.3005)."}, "notes": ["The bands, and so the gap, were made self-consistent with spin–orbit coupling, with no atom moved.", "The crystal has an inversion, which with time reversal keeps every level twofold, so no band's spins are split.", "The remaining notes are on the crystal's structure and ground state.", "In a crystal of molecules, the gap in r²SCAN+rVV10 was typically 35 to 45% narrower than by G₀W₀ in our tests."], "values": {"r²SCAN_gap_without_the_coupling_eV": 2.75, "r²SCAN_gap_with_the_coupling_eV": 2.75, "valence_top_at": "Γ", "conduction_bottom_at": "Γ", "valence_spin_splitting_meV": 0, "valence_spin_splitting_coefficient_α_eV_Å": 0, "conduction_spin_splitting_meV": 0, "conduction_spin_splitting_coefficient_α_eV_Å": 0}, "structure": {"cell": {"a": 11.602, "b": 8.867, "c": 7.182, "beta": 90.82}, "sites": [["C", "8f", 0.0538, 0.2337, 0.2939], ["C", "8f", 0.0557, 0.4998, 0.7908], ["C", "8f", 0.0866, 0.0761, 0.3274], ["C", "8f", 0.1115, 0.3657, 0.3364], ["H", "8f", 0.196, 0.3681, 0.4026], ["O", "4e", 0, -0.0141, 0.25], ["O", "8f", 0.1675, 0.0207, 0.407], ["Cl", "8f", 0.1237, 0.3321, 0.8368]], "relaxed_in": "r²SCAN+rVV10", "starting_structure": "a measured one from the Crystallography Open Database"}, "ground_state": {"method": "r²SCAN+rVV10", "program": "dft", "energy_above_hull_meV_per_atom": 218, "magnetic_order": "none"}, "notes_on_the_results": {"notes": ["Without the coupling, neither edge is a threefold level that lies clear of the other bands, so no split-off energy is given.", "The remaining notes are on the crystal's structure and ground state.", "Its volume ends 8% smaller than in the measured structure from which it began. The calculation leaves out thermal and zero-point expansion."]}, "run_times": {"this_property": ["r²SCAN single point (30 atoms, 30 k-points): 10 s on 4 vCPUs (AMD EPYC).", "r²SCAN single point (30 atoms, 128 k-points): 11 s on 16 vCPUs (AMD EPYC).", "r²SCAN single point with band energies, 2 runs (30 atoms, 30 k-points): 4 s (bands at 11 k-points) and 12 s (bands at 73 k-points) on 16 vCPUs (AMD EPYC).", "r²SCAN+SOC single point with band energies (30 atoms, 30 k-points, with a search for the band edges over many further k-points): 32 s on 16 vCPUs (AMD EPYC).", "Together these used 16 vCPU-minutes."]}}